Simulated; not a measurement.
{"formula": "Ba4Zr3TiO12", "space_group": "I4mm", "property": "vacancy", "of": {"defect": "Zr vacancy", "site": ["Zr", "4b", 0, 0.5, 0.2521], "charge": 0}, "method": {"name": "r²SCAN supercell, relaxed in a fixed cell", "program": "dft", "known_error": "In 25 pure metals the vacancy's energy was 0.3 eV from the measured one on average and up to 1.1 eV off, and five vacancies other than O's in compounds with a gap were 0.2 to 1.1 eV too low; no alloy or metallic compound was checked, and of magnetic compounds only two oxides, whose O vacancies were 0.3 and 0.9 eV too high."}, "notes": ["Those differ slightly, which adds to the error of any difference between the runs, and can by itself fail a check.", "It is in a supercell of 80 atoms that repeats every 11.7 Å.", "In the compound the chemical potential of Zr is at most its element's, and wherever it is lower, the vacancy costs less by as much.", "Only the neutral defect was calculated, though in a crystal with a gap a charged one may cost less.", "An element's sites are numbered in the order in which the structure lists them.", "The remaining notes are on the crystal's structure and ground state.", "In a wide-gap oxide of Ti, V, Nb, Ta, Mo or W, the gap in r²SCAN is typically 0 to 15% below the measured edge of absorption, by our tests."], "structure": {"cell": {"a": 8.302, "c": 8.323}, "sites": [["Ba", "8c", 0.2495, 0.2495, 0], ["Zr", "2a", 0, 0, 0.2465], ["Zr", "4b", 0, 0.5, 0.2521], ["Ti", "2a", 0, 0, 0.7446], ["O", "2a", 0, 0, -0.0012], ["O", "2a", 0, 0, 0.5141], ["O", "4b", 0, 0.5, 0.0032], ["O", "8d", 0.2421, 0, 0.7533], ["O", "8d", 0.25, 0, 0.2558]], "relaxed_in": "r²SCAN", "starting_structure": "an ordered model of a disordered alloy, made by putting other elements into a structure from the Materials Project or the Crystallography Open Database and relaxing it with the learned potential PET-OMat"}, "values": {"formation_energy_with_its_atom_put_in_its_element_eV": 15.1, "element_as": "ω-Zr (space group P6/mmm, lower in r²SCAN than its usual form)", "change_of_net_moment_muB": 0.0}, "ground_state": {"method": "r²SCAN", "program": "dft", "energy_above_hull_meV_per_atom": 10, "magnetic_order": "none"}, "notes_on_the_results": {"notes": ["Of the sites that DFT relaxed, the cheapest is Zr2. With no atom moved, it would take 19.54 eV in a run without spin, and perhaps far less with spin.", "Relaxing moves the nearest atoms: 6 O by between 1.15 Å inwards and 0.22 Å outwards. That counts only the distance from the site, and the whole move is up to 1.87 Å. The distances that shorten by 0.4 Å or more, to under 3.6 Å, are 2 O–O from 2.98 to 1.45 Å, 1 Ba–O from 5.15 to 3.33 Å, 1 O–O from 2.95 to 2.37 Å and 1 O–O from 4.28 to 2.99 Å.", "The crystal's gap in r²SCAN is 3.10 eV, and the vacancy leaves 2.0 electrons in it, about 0.3 eV above the valence band.", "A learned potential (PET-OMat) gave DFT its first guesses. It also pushed the atoms around this vacancy to look for other minima, and the lowest that it reached in that way led DFT to a higher form. 11 further starting structures for DFT had a new bond or two between the vacancy's anions. One of those gave the lowest form. Also relaxed: Zr1 from a pushed guess, 0.52 eV higher (its largest move is O's 1.93 Å and its shortest new contact is O–O at 1.32 Å); Zr2 from a pushed guess, 0.55 eV higher (its largest move is O's 1.95 Å and its shortest new contact is O–O at 1.32 Å); Zr1 from a starting structure with bonded anions, 0.73 eV higher (its largest move is O's 0.92 Å and its shortest new contact is O–O at 1.24 Å); Zr2 from a starting structure with bonded anions, 0.74 eV higher; Zr1 from a starting structure with bonded anions, 1.54 eV higher; Zr2 from a starting structure with bonded anions, 1.56 eV higher; Zr1 from the undistorted crystal, 1.94 eV higher; Zr2 from a starting structure with bonded anions, 1.94 eV higher; Zr2 from the undistorted crystal, 1.97 eV higher; Zr1 from a starting structure with bonded anions, 2.04 eV higher."]}, "run_times": {"this_property": ["The learned potential PET-OMat, relaxations of a supercell with a vacancy (79 atoms, 2 defect positions): 2.2 min on 16 vCPUs (AMD EPYC).", "r²SCAN relaxation in a fixed cell, 21 runs (2×2×2 k-mesh): from 33 s (79 atoms, 6 steps) to 3.9 min (79 atoms, spin-polarised, 11 steps) on 16 vCPUs (AMD EPYC), summing to 35 min.", "r²SCAN single point, 28 runs: from 22 s (79 atoms, 2×2×2 k-mesh) to 82 s (79 atoms, 2×2×2 k-mesh, spin-polarised) on 16 vCPUs (AMD EPYC), summing to 22 min.", "r²SCAN single point, 3 runs: from 13 s (20 atoms, 32 k-points) to 68 s (79 atoms, 2×2×2 k-mesh) on 4 vCPUs (AMD EPYC), summing to 1.7 min.", "r²SCAN single point, 6 runs (79 atoms, 2×2×2 k-mesh, spin-polarised): 2.1 to 7.0 min each on 16 vCPUs (AMD EPYC), summing to 22 min.", "Together these used 22 vCPU-hours.", "Its runs, timed or not, include those on the perfect crystal, but not any shared ones behind its element's energy."]}}